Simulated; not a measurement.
{"step": "CH3CHC* → CH2CHC* + H*", "face": "NiSi₂(111)", "about": "Part of a network of reactions for the thermal atomic layer deposition of NiSi2 on itself. The slab was cut from the crystal at rev-vdW-DF2's lattice (a = 5.437 Å), and is 10.9 Å thick, with its lowest 50% of atoms held and Si outermost. In rev-vdW-DF2 it had the lowest surface energy of 18 endings of 9 low-index faces that aren't polar, each in its smallest cell, at chemical potentials midway between those of the film's equilibria with its two neighbouring solids. In rev-vdW-DF2's tests of this slab with Cl, CO and an adatom, a finer k-mesh than the energies' moved an energy of adsorption by up to 0.02 eV (2.5%), a wider cell (where the site was the same) by 0.009 eV (1.1%), and more held layers by 0.01 eV (1.2%), where the percentages are of those energies' mean size.", "method": "Plane-wave PAW DFT in our DFT code. rev-vdW-DF2 made the structures and vibrations, from starts that learned potentials proposed, and r²SCAN+rVV10, optB88-vdW and RPBE are single points on those structures. optB88-vdW is close kin to rev-vdW-DF2, so their agreement shows little, and RPBE has no dispersion, so it binds large fragments too weakly. A star marks what is adsorbed. Each fragment is alone in its cell on a clean face, where a film that grows is crowded and rough. Energies are electronic, with no zero-point energy unless they say so. The slab is Ni36Si72, with its lowest 54 atoms held, in a cell of 1.15 nm² by 27.5 Å, with a dipole correction. Its k-mesh is 2×2 shifted for structures and 3×3 shifted for energies, which are extrapolated from a Gaussian smearing of 0.2 eV. Each energy had a search for lower electronic states. rev-vdW-DF2's also tested for a magnet, and the other methods have spin only where it found one. Wavenumbers are with the slab held still, so by the reduced mass the stretch of a bond to one of its atoms is too low, by up to about half where that atom is much the lighter. Reactants and products are each at their lowest found, and apart, from runs that aren't among those timed here. Atoms count as bonded within 1.22 times the sum of their covalent radii plus 0.1 Å, and hollows of different stacking aren't told apart.", "search": "The learned potential PET-MAD began 18 scans and 40 guesses with the bonds half made, and refined the lowest, which it also tried at 24 other places. Another learned potential climbed from 32 copies of the lowest tops. DFT tried 2 of the lowest paths, and a lower one may exist. Moves between sites and conformers are taken to be faster than the step. One calculator jumped between all these structures, which is the likely cause of any warning on its trajectory's energy.", "known_errors": ["Against 15 barriers of small molecules on Ru, Rh, Ir and NiAl, derived from measurements (three are those of functionals that match molecular beams, one of them RPBE), the mean absolute error was 0.41 eV (46% of the mean size) in rev-vdW-DF2, 0.50 (55%) in r²SCAN+rVV10, 0.35 (39%) in optB88-vdW and 0.16 (18%) in RPBE. On average rev-vdW-DF2 put the 7 from the gas 0.56 eV (77%) too low, the 5 splittings on the surface 0.29 eV (31%) too low and the 3 recombinations 0.28 eV (22%) too high. In rev-vdW-DF2, 29 differences between them of over 0.2 eV (0.87 on average) were 58% off, and 86% had the right sign. So rev-vdW-DF2 missed our pass mark (0.2 eV and 25%, with differences under 50% off and 85% right in sign). RPBE met it. Trends between faces are barely tested. No measured case had a halogen, a precursor or a large ligand, or was on Mo or a silicide.", "A random 162 steps were searched again on PET-MAD alone, about three times as hard and from another seed. In rev-vdW-DF2 its top was over 0.1 eV lower (about 14% of a typical barrier) in 24, and that much higher in 11. Only 10 of the lower ones were converged saddles that lead to the products, and those were at most 0.5 eV lower.", "As a test of the program alone, VASP made r²SCAN+rVV10 single points on the same structures for 1099 steps of smaller fragments without spin. Its barriers differed from our DFT code's by a mean 0.004 eV (0.6% of their mean size), and by at most 0.03."], "outcome": "The top is a saddle that was converged on DFT's forces, with a negative curvature along its mode. DFT relaxations from its two sides gave the structures before and after it. Those could stop at 0.05 eV/Å, so either may be a shelf and no true minimum.", "top_above_the_reactants_eV": {"rev-vdW-DF2": 1.08, "r²SCAN+rVV10": 1.13, "optB88-vdW": 1.06, "RPBE": 1.06, "range": "0.07 eV, 6% of their mean size (0.07 eV without RPBE)"}, "reaction_energy_eV": {"rev-vdW-DF2": 0.08, "r²SCAN+rVV10": -0.14, "optB88-vdW": 0.07, "RPBE": 0.13, "range": "0.27 eV, 257% of their mean size (0.22 eV without RPBE)", "signs": "differ"}, "rates": {"about": "By transition-state theory, at kT/h over the highest in free energy of the top and the two sides, with no tunnelling, diffusion or count of equivalent paths. Where two fragments meet, a constant is per site, and is to be multiplied by both coverages. The adsorbate's atoms vibrate harmonically on a rigid slab, with imaginary modes and those under 50 cm⁻¹ raised to that, which understates the entropy of what is loosely bound.", "°C": [200, 300, 400], "forward": {"rev-vdW-DF2_zero_point_change_to_the_top_eV": -0.17, "rev-vdW-DF2_prefactor_over_the_top_at_300_°C_per_s": "7.8e+12", "log10_rate_constant_per_s": {"rev-vdW-DF2": [3.1, 4.8, 6.1], "r²SCAN+rVV10": [2.5, 4.4, 5.7], "optB88-vdW": [3.2, 5.0, 6.2], "RPBE": [3.2, 5.0, 6.2], "range": [0.7, 0.6, 0.5], "range_without_RPBE": [0.7, 0.6, 0.5]}}, "backward": {"rev-vdW-DF2_zero_point_change_to_the_top_eV": -0.05, "rev-vdW-DF2_prefactor_over_the_top_at_300_°C_per_s": "8.9e+12", "log10_rate_constant_per_s": {"rev-vdW-DF2": [2.7, 4.6, 5.8], "r²SCAN+rVV10": [-0.1, 2.2, 3.9], "optB88-vdW": [2.9, 4.7, 5.9], "RPBE": [3.6, 5.2, 6.4], "range": [3.7, 3.0, 2.5], "range_without_RPBE": [3.0, 2.5, 2.0]}}}, "in_rev-vdW-DF2": {"apart": {"CH3CHC*": "C to 1 Ni and 2 Si; C to 1 Si", "CH2CHC*": "C to 1 Ni and 1 Si; C to 1 Si", "H*": "H to 1 Si"}, "along_the_path": {"before": {"eV_against_the_top_on_the_structures_mesh": -1.09, "parting_C4–H5_Å": 1.1, "bonded": "C to 1 Ni and 2 Si; C to 1 Si"}, "top": {"eV_against_the_top_on_the_structures_mesh": 0.0, "parting_C4–H5_Å": 1.53, "bonded": "C to 1 Ni and 2 Si; H to 1 Si"}, "after": {"eV_against_the_top_on_the_structures_mesh": -0.36, "parting_C4–H5_Å": 3.08, "bonded": "C to 1 Ni and 2 Si; H to 1 Si"}}, "at_the_top": {"bonds_to_the_slab_Å": {"C1–Si(s)": [1.93, 1.95], "C1–Ni(s)": [2.23], "H5–Si(s)": [1.67]}, "own_bonds_Å": {"C1–C2": 1.42, "C2–H3": 1.1, "C2–C4": 1.39, "C4–H6": 1.09, "C4–H7": 1.1}, "bader_charge_e": -1.57, "bader_charges_e": {"C1": -1.34, "C2": 0.01, "H3": 0.02, "C4": -0.07, "H5": -0.26, "H6": 0.04, "H7": 0.03}, "work_function_eV": {"clean": 4.74, "with_it": 4.51}, "d_band_centre_of_the_bonded_atoms_when_clean_eV": -2.67, "largest_move_of_a_slab_atom_Å": 0.38, "wavenumbers_cm-1": "871i 123 186 279 306 370 393 619 671 794 928 985 1076 1144 1171 1277 1398 1502 2992 2997 3096", "structure_Å": "C1 0.00 0.00 1.15; C2 0.63 -0.51 2.32; H3 0.13 -1.33 2.84; C4 1.96 -0.27 2.67; H5 2.61 -1.13 1.59; H6 2.36 -0.69 3.59; H7 2.46 0.64 2.31; Ni(s) 0.82 -0.43 -0.88; Si(s) -1.17 -1.17 0.17; Si(s) 0.50 1.63 0.21; Si(s) 2.73 -1.48 -0.04"}}, "run_times": ["a search for a fragment's poses with the learned potential PET-MAD (115 atoms): 825 s on 16 vCPUs (AMD EPYC).", "a search for a step's saddles with the learned potential PET-MAD (115 atoms): 2,232 s on 16 vCPUs (AMD EPYC).", "rev-vdW-DF2 search for a saddle and its ends in our DFT code, with the learned potential PET-MAD choosing the steps (115 atoms): 763 s on 16 vCPUs (AMD EPYC).", "rev-vdW-DF2 relaxation of a slab in our DFT code (108 atoms): 33 s on 16 vCPUs (AMD EPYC).", "rev-vdW-DF2 single point on a slab in our DFT code, with a search for lower electronic states, 3 runs (108 to 115 atoms): 26 to 305 s each on 16 vCPUs (AMD EPYC).", "r²SCAN+rVV10 single point on a slab in our DFT code, with a search for lower electronic states, 2 runs (108 to 115 atoms): 128 to 260 s each on 16 vCPUs (AMD EPYC, Intel Xeon).", "optB88-vdW single point on a slab in our DFT code, with a search for lower electronic states, 2 runs (108 to 115 atoms): 47 to 89 s each on 16 vCPUs (AMD EPYC).", "RPBE single point on a slab in our DFT code, with a search for lower electronic states, 2 runs (108 to 115 atoms): 45 to 65 s each on 16 vCPUs (AMD EPYC).", "searches for saddles and their ends with a learned potential, and not DFT (115 atoms): 29 s on one shared H100.", "rev-vdW-DF2 force constants of an adsorbate by finite differences in our DFT code, 2 runs (115 atoms): 403 to 494 s each on 16 vCPUs (AMD EPYC)."]}